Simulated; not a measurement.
{"formula": "CrSb3(PO4)6", "space_group": "R3", "property": "refractive index and optical absorption", "method": {"name": "r²SCAN+U by independent particles, moved to HSE06's gap, without excitons, local fields, phonons or spin–orbit coupling", "program": "dft", "known_error": "We have no test on magnets, and in our tests on 54 other crystals with direct gaps over 1.2 eV, it missed the refractive index measured below the gap by 3% on average."}, "notes": ["In a magnet one shift for all transitions is crude, and those within an ion's own shell, which colour many such crystals, are missing. If p, d or f levels of Sb form a band edge, spin–orbit coupling mixes them, which can brighten a weak or forbidden transition, though not one that parity forbids, and can shrink the spread between polarisations.", "The onsets share the error of HSE06's gap. In our tests on 44 magnetic insulators of 3d metals, HSE06 missed the measured gap, mostly an edge of absorption, by 0.7 eV on average, and was usually too wide.", "The remaining notes are on the crystal's structure and ground state.", "In our tests on oxides, the gap in r²SCAN with a U missed measured ones by 0.5 eV on average, and was about as often too wide as too narrow.", "r²SCAN+U can choose the wrong magnetic order, or give one to a crystal that really has none."], "caution": "The crystal's structure or ground state is in some doubt; see the notes after the results.", "values": {"refractive_index_at_long_wavelengths": 1.65, "electronic_permittivity": 2.74, "refractive_index_at_589_nm": 1.67, "refractive_index_at_589_nm_by_polarisation": {"across c": 1.68, "along c": 1.66}, "birefringence_at_long_wavelengths": 0.011, "birefringence_at_589_nm": 0.012, "abbe_number": 54, "onset_of_direct_absorption_at_1_per_μm_eV": 4.8, "onset_above_band_gap_eV": 0.7, "onset_of_direct_absorption_at_10_per_μm_eV": 6.07, "direct_absorption_at_589_nm_per_μm": 0, "efficiency_of_an_ideal_solar_cell_0.5_μm_thick_by_direct_absorption_percent": 0.0}, "structure": {"cell": {"a": 8.295, "c": 22.232}, "sites": [["Cr", "3a", 0, 0, 0.0054], ["Sb", "3a", 0, 0, 0.2145], ["Sb", "3a", 0, 0, 0.5], ["Sb", "3a", 0, 0, 0.7086], ["P", "9b", 0.0033, 0.2853, 0.1051], ["P", "9b", 0.0016, 0.7127, 0.6085], ["O", "9b", 0.0819, 0.22, 0.7594], ["O", "9b", -0.001, 0.8029, 0.5479], ["O", "9b", 0.0819, 0.2197, 0.0568], ["O", "9b", -0.0271, 0.8034, 0.2687], ["O", "9b", 0.1434, 0.4611, 0.8332], ["O", "9b", 0.1978, 0.7527, 0.3244], ["O", "9b", 0.1938, 0.7527, 0.6223], ["O", "9b", 0.1314, 0.4969, 0.114]], "relaxed_in": "r²SCAN+U (U = 1 eV on Cr)", "starting_structure": "a calculated one from the Materials Project"}, "ground_state": {"method": "r²SCAN+U", "program": "dft", "energy_above_hull_meV_per_atom": 0, "magnetic_order": "ferromagnetic", "kind_of_order_is_decided_in_this_method": false}, "notes_on_the_results": {"notes": ["Every transition is moved up by 1.33 eV, which makes the least direct gap 4.16 eV, as in HSE06. The band gap in HSE06 is 4.10 eV, and without phonons nothing is absorbed between the two.", "The transition across r²SCAN+U's least direct gap, at Γ, is forbidden or nearly so: its Kane energy 2|p|²/m is under 0.01 eV. The first transition at that point whose mean Kane energy is 1 eV or more lies 2.62 eV higher.", "Direct absorption that is under 1 per μm, but can still matter in a thick piece, begins at the least direct gap of 4.16 eV.", "Some polarisation reaches 1 per μm at 4.77 eV, and at 4.86 eV all of them do, a spread of 0.09 eV. By axis, it is first reached at 4.77 eV across c and 4.86 eV along c.", "Up to 11 eV, the mean ε₂, smoothed by 0.1 eV, has a peak of 1.9 at 7.7 eV.", "The remaining notes are on the crystal's structure and ground state.", "The crystal's relaxation moved far from the starting structure.", "The magnetic order is undecided, since the lowest states are too close to rank with confidence. The spins lie 8.3 Å or more apart and hardly couple, so they would be paramagnetic at all but the lowest temperatures."]}, "run_times": {"this_property": ["HSE06 single point with band energies (34 atoms, 16 k-points, bands at 3 k-points, spin-polarised): 1.8 min on 16 vCPUs (AMD EPYC).", "r²SCAN+U single point with independent-particle optics (34 atoms, 128 k-points, 220 bands, k·p interpolation between the k-points, spin-polarised): 2.1 min on 16 vCPUs (AMD EPYC).", "r²SCAN+U single point with independent-particle optics (34 atoms, 128 k-points, 1 k-point for the optics, 57 empty bands, spin-polarised): 96 s on 16 vCPUs (AMD EPYC).", "Together these used 89 vCPU-minutes."]}}